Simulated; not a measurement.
{"formula": "CsAgOsBr6", "space_group": "P312", "property": "Mössbauer parameters", "of": {"nucleus": "189Os"}, "method": {"name": "r²SCAN+rVV10", "program": "dft", "known_error": "These runs use the DFT code's usual PAW data, as the ground state did."}, "notes": ["The parameters are for atoms at rest. Velocities are for the γ ray of 36.2 keV. The coupling is eQVzz, for the ground level's tabulated quadrupole moment Q of +860 mb (Stone, IAEA, INDC(NDS)-0833, 2021).", "The hyperfine field rests on the calculated magnetic order, leaves out its orbital and dipolar parts, which can be as large, and isn't given as a value. It has hardly been tested at this nucleus, and may be several times off.", "The isomer shift is against a source of ¹⁸⁹Ir, from the density at the nucleus by a straight line that is fitted to the measured shifts of 5 sites. So few sites, none of them in an alloy, make the known error itself unsure, and three of them are complex ions, which we calculated in salts of our own choice. We haven't compared this nucleus's calculated couplings with measured ones.", "Spin–orbit coupling is left out, which can move the gradients at and beside Os. In our tests it moved some heavy elements' by next to nothing, and Bi's in Bi₂Se₃ by over half.", "The gradients are those of the magnetic state, whose order, uneven filling of the orbitals or slight distortion can give a site a gradient or an asymmetry that the structure's symmetry forbids.", "The gradient at Os depends on how its open d shell is filled, which spin–orbit coupling, left out here, can change. In our tests on four salts of Fe with nearly degenerate d orbitals, the splittings were mostly 1.6 to 3 times too large.", "The remaining notes are on the crystal's structure and ground state.", "The ground state's two gaps alone don't show whether spin–orbit coupling has inverted the bands.", "Without a U, the gap in r²SCAN+rVV10 of a compound with moments on an open d shell can be several times too narrow.", "With spin–orbit coupling a gap in r²SCAN+rVV10 is usually too narrow, unless the bands are inverted, so it needn't be nearer the real one than the gap without.", "The magnetic orders were compared without spin–orbit coupling, which is strong on Os, and can change which is lowest.", "r²SCAN+rVV10 can choose the wrong magnetic order, or give one to a crystal that really has none."], "caution": "The crystal's structure or ground state is in some doubt; see the notes after the results.", "values": {"sites": {"Os": {"isomer_shift_mm_per_s": 1.08, "quadrupole_coupling_mm_per_s": -24.47, "Vzz_1e21_V_per_m2": -34.4, "asymmetry": 0, "Vzz_axis": "along c", "contact_hyperfine_field_T": null}}}, "structure": {"cell": {"a": 6.973, "c": 7.836}, "sites": [["Cs", "1a", 0, 0, 0], ["Ag", "1d", "1/3", "2/3", 0.5], ["Os", "1f", "2/3", "1/3", 0.5], ["Br", "6l", 0.3839, 0.0364, 0.6852]], "relaxed_in": "r²SCAN+rVV10", "starting_structure": "a calculated one from the Alexandria database"}, "ground_state": {"method": "r²SCAN+rVV10", "program": "dft", "energy_above_hull_meV_per_atom": 97, "magnetic_order": "antiferromagnetic", "kind_of_order_is_decided_in_this_method": false}, "notes_on_the_results": {"notes": ["At Os the calculation gives a contact hyperfine field of size 34.8 T.", "The remaining notes are on the crystal's structure and ground state.", "The magnetic order is undecided, since the lowest states are too close to rank with confidence.", "The gap depends on the order: in r²SCAN+rVV10 and on the same k-points, another state, with a net moment of 2.0 μB per formula unit, has a gap that is 0.05 eV narrower."]}, "run_times": {"this_property": ["r²SCAN+rVV10 single point with electric field gradients (18 atoms, 75 k-points, spin-polarised): 62 s on 4 vCPUs (Intel Xeon)."]}}